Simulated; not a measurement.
{"formula": "Ti3Ni2Si3", "space_group": "Cmcm", "property": "relaxed structure and formation energy", "method": {"name": "r²SCAN", "program": "dft", "known_error": "On alloys and other crystals with few anions or none in our tests, it missed measured formation enthalpies by 0.05 eV per atom and volumes by 1.5% on average. Its competing phases and elements may have used any of our builds. Put on one zero, their energies agreed within 0.13 meV per atom in nine of ten, but about one magnetic run in fifty ended in another state."}, "notes": ["A learned potential took the relaxation's first steps, and DFT finished it. No distortion of lower symmetry was looked for, except any that an order of spins or orbitals brings, so the crystal may be unstable against one.", "The hull is built from a list of measured and predicted phases of these elements, in the same method. Most of those were relaxed by a learned potential and then loosely by DFT, which in a few left the potential's cell as it was.", "In our tests the cohesive energies of 22 transition metals missed by 0.4 eV per atom on average, and a compound carries its elements' errors in proportion.", "The states at the Fermi level are averaged over about 0.1 eV.", "A label such as Ti1 counts that element's sites, in the structure's order.", "The formation energy is relative to ω-Ti (lower in r²SCAN than its usual form), ferromagnetic fcc Ni and diamond Si.", "Our list of phases has no other structure of this formula, so none was compared."], "values": {"formation_energy_eV_per_atom": -0.815, "energy_above_hull_meV_per_atom": 34, "cohesive_energy_eV_per_atom": 5.48, "band_gap_eV": 0.0, "states_at_fermi_level_per_eV_per_atom": 0.54, "unenhanced_sommerfeld_coefficient_mJ_per_K2_per_mol_of_atoms": 1.26, "density_g_per_cm3": 5.29, "volume_Å3_per_atom": 13.53, "magnetic_order": "none", "dimensions_of_bonding": 3, "is_polar": false, "nearest_neighbours_Å": {"Ni–Si": 2.21, "Ti–Si": 2.56}, "neighbours": {"Ti1": "5 Si (2 at 2.56, 2 at 2.72 and 1 at 2.77 Å), 4 Ni at 2.83 Å and 6 Ti (4 at 3.15 and 2 at 3.23 Å)", "Ti2": "6 Si (2 at 2.58, 2 at 2.68 and 2 at 2.73 Å), 4 Ni (2 at 2.74, 1 at 2.80 and 1 at 2.93 Å) and 5 Ti (2 at 3.15, 1 at 3.19 and 2 at 3.23 Å) [1 more Si at 3.21 Å]", "Ni": "4 Si (2 at 2.21, 1 at 2.28 and 1 at 2.31 Å), 6 Ti at 2.74 to 2.93 Å and 2 Ni at 2.90 Å", "Si1": "2 Ni at 2.31 Å (118° apart) and 7 Ti (4 at 2.58, 2 at 2.72 and 1 at 2.77 Å)", "Si2": "3 Ni (2 at 2.21 and 1 at 2.28 Å), 1 Si at 2.33 Å and 5 Ti (1 at 2.56, 2 at 2.68 and 2 at 2.73 Å)"}, "lowest_mixture_of_other_formulas": [{"formula": "TiNiSi", "space_group": "Pnma", "share_of_atoms": 0.75, "formation_energy_eV_per_atom": -0.867, "structure_is_from": "the Materials Project"}, {"formula": "TiSi", "space_group": "Pnma", "share_of_atoms": 0.25, "formation_energy_eV_per_atom": -0.796, "structure_is_from": "the Materials Project"}], "energy_above_that_mixture_meV_per_atom": 34}, "structure": {"cell": {"a": 3.698, "b": 9.543, "c": 12.271}, "sites": [["Ti", "4c", 0, 0.138, 0.25], ["Ti", "8f", 0, 0.4307, 0.1182], ["Ni", "8f", 0, 0.2779, 0.5886], ["Si", "4c", 0, 0.8473, 0.25], ["Si", "8f", 0, 0.1089, 0.0429]], "relaxed_in": "r²SCAN", "before_relaxation": {"source": "a guess, made by putting other elements into another crystal's structure, and relaxing or resizing it with learned potentials", "space_group": "Cmcm", "cell": {"a": 3.718, "b": 9.452, "c": 12.326}, "sites": [["Ti", "4c", 0, 0.1367, 0.25], ["Ti", "8f", 0, 0.4293, 0.1173], ["Ni", "8f", 0, 0.2798, 0.5908], ["Si", "4c", 0, 0.8473, 0.25], ["Si", "8f", 0, 0.1101, 0.0425]]}}, "notes_on_the_results": {"notes": ["The relaxed crystal is itself among the listed phases, one built by analogy with a form of Hf₃Ni₂Si₃.", "No lower state came from starting with parallel or opposed spins."]}, "run_times": {"relaxation_and_ground_state": ["The learned potential PET-OMat, first guess at the structure, which DFT may not use (16 atoms): 14 s on 4 vCPUs (AMD EPYC).", "r²SCAN single point, 2 runs (16 atoms): 16 s (40 k-points, spin-polarised) and 17 s (180 k-points, light settings) on 4 vCPUs (AMD EPYC).", "r²SCAN single point, 9 runs: from 9 s (16 atoms, 180 k-points, spin-polarised, light settings) to 35 s (32 atoms, 90 k-points, spin-polarised, light settings) on 16 vCPUs (AMD EPYC), summing to 2.3 min.", "r²SCAN relaxation (16 atoms, 160 k-points, 6 steps): 17 s on 16 vCPUs (AMD EPYC).", "r²SCAN single point with band energies (16 atoms, 192 k-points, bands at 208 k-points): 18 s on 16 vCPUs (AMD EPYC).", "Together these used 49 vCPU-minutes."]}}